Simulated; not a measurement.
{"formula": "Na2CeSb2S6", "space_group": "C2/m", "property": "point defect", "of": {"defect": "Sb vacancy"}, "method": {"name": "r²SCAN+rVV10 supercell at one k-point, searched from several starting structures in PBEsol, corrected for its size, and set against HSE06's band edges", "program": "VASP 6.6.1, with our DFT code for the band edges and the permittivity, and pydefect 0.10.1 for the correction"}, "notes": ["Charges from +1 to −3 were calculated, in a supercell of 55 atoms whose images lie 11.4 Å apart. There, at one mean-value k-point, away from Γ, VASP relaxed 33 defect structures with PBEsol, and then, with r²SCAN+rVV10, the best at each charge that the defect held. A relaxation stops, often at its first step in the second functional, once it is predicted to gain under 4 meV more in the first or 8 meV in the second, and that gain is counted. One that runs out of steps may have up to 50 meV left. The size correction (after Kumagai and Oba) uses a static permittivity of 8 to 81 by axis.", "Only the nearest neighbours are listed, so longer bonds may be left out.", "The remaining notes are on the crystal's structure and ground state.", "r²SCAN leaves the 4f electron of trivalent Ce at the Fermi level, which can make an insulator a metal. A partly filled 4f shell has several states in r²SCAN, and a calculation can end in one that is up to 0.1 eV per atom above the lowest.", "Without spin–orbit coupling, a narrow gap in r²SCAN+rVV10 of a compound of Sb, Te, Hg or Tl can be too wide as well as too narrow."], "caution": "Some of these results are doubtful; see the notes after them.", "values": {"stable_charges": null, "transition_levels": null, "formation_energy_with_fermi_level_at_valence_band_top_eV": null, "formation_energy_with_fermi_level_in_mid_gap_eV": null}, "structure": {"cell": {"a": 6.912, "b": 11.99, "c": 6.978, "beta": 109.97}, "sites": [["Na", "4g", 0, 0.1684, 0], ["Ce", "2c", 0, 0, 0.5], ["Sb", "4h", 0, 0.3308, 0.5], ["S", "4i", 0.2452, 0, 0.2719], ["S", "8j", 0.2408, 0.17, 0.7259]], "relaxed_in": "r²SCAN+rVV10", "starting_structure": "a calculated one from the Alexandria database"}, "ground_state": {"method": "r²SCAN+rVV10", "program": "our DFT code", "energy_above_hull_meV_per_atom": 65, "magnetic_order": "none"}, "notes_on_the_results": {"notes": ["The band edges are HSE06's, by our DFT code, 1.5 eV apart. Aligned by the mean electrostatic potential, HSE06's valence-band top lies 0.17 eV below r²SCAN+rVV10's, and its conduction-band bottom 0.67 eV above r²SCAN+rVV10's, whose gap is 0.63 eV with the supercell's settings. These values leave out spin–orbit coupling, which narrows the ground state's gap by 0.10 eV. Unless it is said below, a deep level stays put while those edges move, so its depth changes by that edge's shift.", "The defect's levels aren't settled, since at a charge of −2 a run didn't finish or didn't settle.", "The study goes on without counting those runs of the defect, so none of the numbers below is settled. That leaves no calculated state at a charge of −2, though one there may be stable. It may lie far lower, so any formation energy below may be far too high, and any charge beyond those that were calculated is a guess. As the Fermi level rises through the gap, the defect's charge goes from +1 to −1, then −3. (+1/−1) isn't settled: at a charge of 0, its hole might trap itself in so polar a crystal, and no distortion that would trap it was calculated. Whatever that state's energy, the charges +1 and −1 cross 0.17 eV above the valence-band top and 1.31 eV below the conduction-band bottom, so the acceptor level is at least that deep. The charge of +1 may not be stable at all, since the state at a charge of 0 may lie lower. (−1/−3) isn't settled: at a charge of −2, the search for a trapped hole found only one that has at most a quarter of its orbital on any one atom, and whose depth this method can't give. Such a carrier can still be a small polaron that one atom shares with its neighbours. By r²SCAN or r²SCAN+rVV10, with the self-interaction taken out, most that we examined had over two thirds of their orbital on seven atoms. Whatever that state's energy, the charges −1 and −3 cross 0.47 eV above the valence-band top and 1.00 eV below the conduction-band bottom. The charge of −1 may not be stable at all, since the state at a charge of −2 may lie lower.", "At a charge of −3, its 6 nearest S (at first 2.68 to 2.80 Å away) move about 0.1 Å outwards. At a charge of −1, its 6 nearest S (at first 2.68 to 2.80 Å away) move by up to 0.3 Å outwards and 0.8 Å inwards, and two S have formed a bond of 2.06 Å. At a charge of +1, one S atom nearby moves 2.2 Å, into the empty site, and then has 2 S at 2.06 to 2.10 Å.", "Formation energy, not settled: 0.27 eV with the Fermi level in mid-gap (1.21 eV at the valence-band top and −1.94 eV at the conduction-band bottom), under the conditions of growth that favour the defect most, with a chemical potential, counted from the element at 0 K, of −0.91 eV for Sb, in equilibrium with solid CeS₂ from the Materials Project, solid NaSbS₂ from the Materials Project, solid CeS₃ (structure by analogy) and solid Na₂CeS₃ (structure by analogy). Under the conditions that favour it least, it costs 0.21 eV more. Where the energy is below zero, the defect would form until it had moved the Fermi level. These energies put the crystal 65 meV per atom above its competing phases of other formulas, so it is taken as level with them, which narrows the chemical potentials' range or fixes them.", "At a charge of +1, −1 and −2 at least one starting structure didn't settle, or rearranged the whole cell, and is left out. At a charge of −1 or above, the vacancy's holes can bond the anions around it in many ways. So further starting structures brought those anions together, or moved one towards the empty site. The most promising new structures, if any, were also relaxed in r²SCAN+rVV10, and count where it finds them clearly lower. A still lower one isn't ruled out. Much of the conduction-band bottom lies on Ce, whose 4f levels r²SCAN+rVV10 misplaces, so the defect's levels are less sure than usual.", "These further numbers aren't settled. At a charge of −2 the search for a trapped hole found one that is bound by 0.51 eV, but only 21% of it lies on its leading atom. The distortion that traps the hole costs 0.39 eV, so that its light would peak at 0.57 eV. With a calculated band mass of 0.81 free-electron masses, a hydrogen-like model would bind the hole at a charge of 0 by roughly 0.011 eV.", "The remaining notes are on the crystal's structure and ground state.", "Its Ce comes out tetravalent, with no moment, which is doubtful in a compound without N, O, F or Cl: in our tests Ce was trivalent in all 30 such compounds that had a gap and a measured structure, though most of their formulas ask for that. So the real crystal, if it exists, may have moments on Ce, and then a narrower gap or none, whatever the method's usual error."], "on_the_method": {"known_error": "This sort of defect wasn't checked systematically, but donors' levels deeper than 0.1 eV were 0.4 eV from measured ones on average, and anion vacancies' 0.6 eV; formation energies were 0.5 eV off for Schottky and Frenkel pairs, nearly all in halides, and a like calculation of neutral oxygen vacancies was 0.8 eV off."}}, "run_times": {"this_property": ["Our DFT code, r²SCAN single point, 2 runs (11 atoms): 11 s (36 k-points) and 69 s (160 k-points) on 4 vCPUs (Intel Xeon).", "Our DFT code, r²SCAN single point with band energies (11 atoms, 100 k-points, bands at 150 k-points): 18 s on 16 vCPUs (Intel Xeon).", "Our DFT code, r²SCAN single point with band energies, 2 runs (11 atoms): 17 s (80 k-points, bands at 4 k-points) and 19 s (100 k-points, bands at 20 k-points) on 4 vCPUs (Intel Xeon).", "Our DFT code, HSE06 single point (11 atoms, 4×4×4 k-mesh): 2.4 min on 16 vCPUs (Intel Xeon).", "Our DFT code, r²SCAN DFPT Γ-point phonons, permittivity and Born charges with their ground state (11 atoms, 160 k-points, 640-point k-mesh for the field's response in a reduced basis, 1,920-point k-mesh for the sum of the electric susceptibility): 36 min on 16 vCPUs (Intel Xeon).", "pydefect, finite-size charge corrections, 37 runs: 2 to 9 s each on 4 vCPUs, summing to 1.9 min.", "Its runs, timed or not, include those on the perfect crystal, and any on an element, but not those behind its hull of competing phases."]}}